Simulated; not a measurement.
{"formula": "PdAu3In3Sn3", "space_group": "P3m1", "property": "plasma frequency and Fermi velocity", "method": {"name": "r²SCAN", "program": "The DFT code and BoltzTraP2 26.3.1", "known_error": "In our tests on 28 metals, its plasma frequencies missed the measured ones by 13% in the median and were mostly too high, most of all in the magnets Fe and FeSn, at 1.7 and 2.6 times the measured."}, "notes": ["BoltzTraP2 interpolated the bands from 680 irreducible k-points. The sums over the Fermi surface are at 300 K, without spin–orbit coupling. The plasma frequency is Drude's, unscreened. All electrons are taken to have one mean free path λ, which isn't calculated. Correlations that make electrons heavier are left out."], "structure": {"cell": {"a": 4.46, "c": 13.313}, "sites": [["Pd", "1a", 0, 0, 0], ["Au", "1a", 0, 0, 0.2068], ["Au", "1b", "1/3", "2/3", 0.4998], ["Au", "1b", "1/3", "2/3", 0.7132], ["In", "1a", 0, 0, 0.421], ["In", "1b", "1/3", "2/3", 0.283], ["In", "1b", "1/3", "2/3", 0.9332], ["Sn", "1a", 0, 0, 0.7954], ["Sn", "1c", "2/3", "1/3", 0.0941], ["Sn", "1c", "2/3", "1/3", 0.603]], "relaxed_in": "r²SCAN", "starting_structure": "a calculated one, made by putting other elements into a structure from the Materials Project or the Crystallography Open Database and relaxing it with the learned potential PET-OMat"}, "values": {"plasma_frequency_eV": 6.04, "rms_fermi_velocity_1e5_m_per_s": 9.78, "resistivity_times_mean_free_path_1e-16_ohm_m2": 13.7, "lowest_plasma_frequency_eV": 3.91, "highest_plasma_frequency_eV": 6.87, "resistivity_times_mean_free_path_along_best_axis_1e-16_ohm_m2": 10.6, "resistivity_times_mean_free_path_along_worst_axis_1e-16_ohm_m2": 32.0}, "ground_state": {"method": "r²SCAN", "program": "dft", "energy_above_hull_meV_per_atom": 17, "magnetic_order": "none"}, "notes_on_the_results": {"notes": ["The plasma frequency is 6.87 eV in the ab plane and 3.91 along c, with a root mean square of 6.04. On their own k-mesh, these sums have 0.33 states per eV and atom at the Fermi level.", "The resistivity times λ is 10.6 × 10⁻¹⁶ Ω m² in the ab plane and 32.0 along c, with a harmonic mean of 13.7."]}, "run_times": {"this_property": ["r²SCAN single point with band energies (10 atoms, 225 k-points, bands at 54 k-points): 29 s on 4 vCPUs (AMD EPYC).", "r²SCAN single point with band energies, 6 runs (10 atoms, 225 k-points): from 15 s (bands at 100 k-points) to 77 s (bands at 680 k-points) on 16 vCPUs, summing to 3.9 min.", "BoltzTraP2, band interpolation and Boltzmann transport, 4 runs (10 atoms, 9 bands): from 10 s (286 irreducible k-points) to 13 s (680 irreducible k-points) on 4 vCPUs (Intel Xeon), summing to 45 s.", "Together these used 68 vCPU-minutes."]}}